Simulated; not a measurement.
{"step": "AlH(CH3)2Br* + ScBr2* → AlH(CH3)Br* + Sc(CH3)Br2*", "face": "Al₃Sc(111)", "about": "Part of a network of reactions for the thermal atomic layer deposition of Al3Sc on itself. The slab was cut from the crystal at rev-vdW-DF2's lattice (a = 4.094 Å), and is 7.3 Å thick, with its lowest 50% of atoms held and Al and Sc outermost. In rev-vdW-DF2 it had the lowest surface energy of 9 endings of 5 low-index faces that aren't polar, each in its smallest cell, at chemical potentials midway between those of the film's equilibria with its two neighbouring solids. In rev-vdW-DF2's tests of this slab with Cl, CO and an adatom, a finer k-mesh than the energies' moved an energy of adsorption by up to 0.03 eV (2.3%), a wider cell (where the site was the same) by 0.04 eV (2.8%), and more held layers by 0.11 eV (7.6%), where the percentages are of those energies' mean size.", "method": "Plane-wave PAW DFT in our DFT code. rev-vdW-DF2 made the structures and vibrations, from starts that learned potentials proposed, and r²SCAN+rVV10, optB88-vdW and RPBE are single points on those structures. optB88-vdW is close kin to rev-vdW-DF2, so their agreement shows little, and RPBE has no dispersion, so it binds large fragments too weakly. A star marks what is adsorbed. Each fragment is alone in its cell on a clean face, where a film that grows is crowded and rough. Energies are electronic, with no zero-point energy unless they say so. The slab is Al48Sc16, with its lowest 32 atoms held, in a cell of 1.16 nm² by 25 Å, with a dipole correction. Its k-mesh is 2×2 shifted for structures and 3×3 shifted for energies, which are extrapolated from a Gaussian smearing of 0.2 eV. Each energy had a search for lower electronic states. rev-vdW-DF2's also tested for a magnet, and the other methods have spin only where it found one. Wavenumbers are with the slab held still, so by the reduced mass the stretch of a bond to one of its atoms is too low, by up to about half where that atom is much the lighter. Reactants and products are each at their lowest found, and apart, from runs that aren't among those timed here. Atoms count as bonded within 1.22 times the sum of their covalent radii plus 0.1 Å, and hollows of different stacking aren't told apart.", "search": "The learned potential PET-MAD began 18 scans and 40 guesses with the bonds half made, and refined the lowest, which it also tried at 24 other places. Another learned potential climbed from 32 copies of the lowest tops. DFT tried 2 of the lowest paths, and a lower one may exist. Moves between sites and conformers are taken to be faster than the step. One calculator jumped between all these structures, which is the likely cause of any warning on its trajectory's energy.", "known_errors": ["Against 15 barriers of small molecules on Ru, Rh, Ir and NiAl, derived from measurements (three are those of functionals that match molecular beams, one of them RPBE), the mean absolute error was 0.41 eV (46% of the mean size) in rev-vdW-DF2, 0.50 (55%) in r²SCAN+rVV10, 0.35 (39%) in optB88-vdW and 0.16 (18%) in RPBE. On average rev-vdW-DF2 put the 7 from the gas 0.56 eV (77%) too low, the 5 splittings on the surface 0.29 eV (31%) too low and the 3 recombinations 0.28 eV (22%) too high. In rev-vdW-DF2, 29 differences between them of over 0.2 eV (0.87 on average) were 58% off, and 86% had the right sign. So rev-vdW-DF2 missed our pass mark (0.2 eV and 25%, with differences under 50% off and 85% right in sign). RPBE met it. Trends between faces are barely tested. No measured case had a halogen, a precursor or a large ligand, or was on Mo or a silicide.", "In all 26 whole reactions that were checked against tabulated enthalpies (of metal halides, carbonyls and RuO₄), all four methods put the way from the gaseous precursor to the film too far uphill, by a mean 1.6 to 1.9 eV a molecule (47% to 57% of the mean size). Their spread doesn't show this error, and how it's shared among the steps is unknown.", "A random 162 steps were searched again on PET-MAD alone, about three times as hard and from another seed. In rev-vdW-DF2 its top was over 0.1 eV lower (about 14% of a typical barrier) in 24, and that much higher in 11. Only 10 of the lower ones were converged saddles that lead to the products, and those were at most 0.5 eV lower.", "As a test of the program alone, VASP made r²SCAN+rVV10 single points on the same structures for 1099 steps of smaller fragments without spin. Its barriers differed from our DFT code's by a mean 0.004 eV (0.6% of their mean size), and by at most 0.03."], "outcome": "The top is a saddle that was converged on DFT's forces, with a negative curvature along its mode. DFT relaxations from its two sides gave the structures before and after it. Those could stop at 0.05 eV/Å, so either may be a shelf and no true minimum. It's the highest point of a path of several stages, not all of which DFT followed.", "top_above_the_reactants_eV": {"rev-vdW-DF2": 0.7, "r²SCAN+rVV10": 0.71, "optB88-vdW": 0.74, "RPBE": 0.9, "range": "0.20 eV, 26% of their mean size (0.04 eV without RPBE)"}, "reaction_energy_eV": {"rev-vdW-DF2": -0.14, "r²SCAN+rVV10": -0.18, "optB88-vdW": -0.09, "RPBE": -0.02, "range": "0.16 eV, 149% of their mean size (0.09 eV without RPBE)", "signs": "too near zero to tell"}, "rates": {"about": "By transition-state theory, at kT/h over the highest in free energy of the top and the two sides, with no tunnelling, diffusion or count of equivalent paths. Where two fragments meet, a constant is per site, and is to be multiplied by both coverages. The adsorbate's atoms vibrate harmonically on a rigid slab, with imaginary modes and those under 50 cm⁻¹ raised to that, which understates the entropy of what is loosely bound.", "°C": [200, 300, 400], "forward": {"rev-vdW-DF2_zero_point_change_to_the_top_eV": -0.05, "rev-vdW-DF2_prefactor_over_the_top_at_300_°C_per_s": "1.8e+12", "log10_rate_constant_per_s": {"rev-vdW-DF2": [5.4, 6.6, 7.5], "r²SCAN+rVV10": [5.2, 6.4, 7.3], "optB88-vdW": [4.9, 6.2, 7.1], "RPBE": [3.2, 4.8, 6.0], "range": [2.2, 1.8, 1.5], "range_without_RPBE": [0.5, 0.4, 0.4]}}, "backward": {"rev-vdW-DF2_zero_point_change_to_the_top_eV": -0.01, "rev-vdW-DF2_prefactor_over_the_top_at_300_°C_per_s": "3.2e+12", "log10_rate_constant_per_s": {"rev-vdW-DF2": [3.6, 5.2, 6.3], "r²SCAN+rVV10": [3.1, 4.7, 5.9], "optB88-vdW": [3.6, 5.2, 6.3], "RPBE": [2.8, 4.5, 5.7], "range": [0.8, 0.7, 0.6], "range_without_RPBE": [0.5, 0.5, 0.4]}}}, "in_rev-vdW-DF2": {"apart": {"AlH(CH3)2Br*": "Al to 1 Sc; Br to 1 Sc; H to 1 Al and 1 Sc", "ScBr2*": "Sc to 3 Al and 2 Sc; Br to 1 Sc (×2)", "AlH(CH3)Br*": "Al to 2 Al and 1 Sc; Br to 1 Sc; H to 1 Al and 1 Sc", "Sc(CH3)Br2*": "Sc to 3 Al and 1 Sc; Br to 1 Sc (×2); C to 1 Sc"}, "along_the_path": {"before": {"eV_against_the_top_on_the_structures_mesh": -0.68, "parting_Al1–C7_Å": 2.08, "forming_C7–Sc12_Å": 2.39, "bonded": "Al to 1 Sc; Br to 1 Al and 1 Sc; H to 1 Al and 1 Sc; Sc to 3 Al; Br to 1 Sc (×2)"}, "top": {"eV_against_the_top_on_the_structures_mesh": 0.0, "parting_Al1–C7_Å": 3.54, "forming_C7–Sc12_Å": 2.2, "bonded": "Al to 2 Al and 1 Sc; Br to 1 Sc (×3); H to 1 Al and 1 Sc; Sc to 3 Al and 1 Sc"}, "after": {"eV_against_the_top_on_the_structures_mesh": -0.7, "parting_Al1–C7_Å": 4.19, "forming_C7–Sc12_Å": 2.26, "bonded": "Al to 2 Al and 1 Sc; Br to 1 Sc (×3); C to 1 Sc; H to 1 Al; Sc to 3 Al and 1 Sc"}}, "at_the_top": {"bonds_to_the_slab_Å": {"Al1–Al(s)": [2.67, 3.02], "Al1–Sc(s)": [3.44], "Br2–Sc(s)": [2.77], "H11–Al(s)": [1.84], "H11–Sc(s)": [2.25], "Sc12–Al(s)": [2.88, 2.95, 3.03], "Sc12–Sc(s)": [3.7], "Br13–Sc(s)": [2.81], "Br14–Sc(s)": [2.74]}, "own_bonds_Å": {"Al1–Br2": 2.57, "Al1–C3": 1.97, "Al1–H11": 1.83, "Al1–Sc12": 3.27, "C7–Sc12": 2.2, "Sc12–Br13": 2.72, "Sc12–Br14": 2.63}, "bader_charge_e": -1.19, "bader_charges_e": {"Al1": 1.42, "Br2": -0.74, "C3": -0.7, "C7": -0.51, "Sc12": 1.58, "Br13": -0.69, "Br14": -0.68}, "work_function_eV": {"clean": 4.43, "with_it": 4.61}, "d_band_centre_of_the_bonded_atoms_when_clean_eV": 1.95, "largest_move_of_a_slab_atom_Å": 0.32, "wavenumbers_cm-1": "29i 33 35 43 53 55 65 88 97 104 107 118 126 151 160 165 196 201 212 226 228 375 399 476 600 640 670 757 892 1063 1093 1173 1359 1370 1389 1393 2867 2935 2940 2975 3009 3048", "structure_Å": "Al1 0.00 0.00 2.15; Br2 -0.56 2.50 2.37; C3 0.16 -0.22 4.10; H4 1.02 0.39 4.42; H5 0.30 -1.24 4.48; H6 -0.75 0.20 4.57; C7 -1.96 -2.68 3.38; H8 -2.69 -3.50 3.20; H9 -2.50 -1.73 3.27; H10 -1.64 -2.76 4.44; H11 1.57 0.42 1.32; Sc12 -0.17 -3.26 2.23; Br13 2.39 -2.45 2.63; Br14 -0.11 -5.84 2.72; Sc(s) 2.46 -1.25 0.10; Al(s) -0.43 -1.35 -0.11; Al(s) 1.27 1.35 -0.23; Sc(s) -0.34 3.73 -0.10; Sc(s) -0.33 -6.21 0.01; Al(s) 1.08 -3.77 -0.31; Al(s) -1.85 -3.75 -0.14"}}, "run_times": ["a search for a fragment's poses with the learned potential PET-MAD (75 atoms): 687 s on 16 vCPUs (AMD EPYC).", "a search for a step's saddles with the learned potential PET-MAD (78 atoms): 1,861 s on 16 vCPUs (AMD EPYC).", "rev-vdW-DF2 search for a saddle and its ends in our DFT code, with the learned potential PET-MAD choosing the steps, 2 runs (78 atoms): 430 to 533 s each on 16 vCPUs (AMD EPYC).", "rev-vdW-DF2 relaxation of a slab in our DFT code (64 atoms): 17 s on 16 vCPUs (AMD EPYC).", "rev-vdW-DF2 single point on a slab in our DFT code, with a search for lower electronic states, 3 runs (64 to 78 atoms): 14 to 142 s each on 16 vCPUs (AMD EPYC).", "r²SCAN+rVV10 single point on a slab in our DFT code, with a search for lower electronic states, 2 runs (64 to 78 atoms): 59 to 106 s each on 16 vCPUs (AMD EPYC).", "optB88-vdW single point on a slab in our DFT code, with a search for lower electronic states, 2 runs (64 to 78 atoms): 23 to 26 s each on 16 vCPUs (AMD EPYC).", "RPBE single point on a slab in our DFT code, with a search for lower electronic states, 2 runs (64 to 78 atoms): 12 to 42 s each on 16 vCPUs (AMD EPYC).", "searches for saddles and their ends with a learned potential, and not DFT (78 atoms): 31 s on one shared H100.", "rev-vdW-DF2 force constants of an adsorbate by finite differences in our DFT code, 3 runs (78 atoms): 225 to 379 s each on 16 vCPUs (AMD EPYC)."]}